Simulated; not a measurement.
{"formula": "K2Ti4O9", "space_group": "C2/m", "property": "lattice thermal conductivity", "of": {"temperature_K": 600}, "method": {"name": "the phonons' Boltzmann equation with three-phonon, four-phonon and isotope scattering, and wave-like tunnelling between branches, on forces from r²SCAN", "program": "The DFT code, phono3py 4.13 and FourPhonon 1.3, with our own scripts for the force constants", "known_error": "In our test of r²SCAN near 300 K on 7 crystals with such strongly damped phonons, it was typically a factor of 1.4 from the measured value, and mostly too low."}, "notes": ["The crystal is taken as perfectly ordered, and any mixing of its elements on one kind of site, as in a solid solution, would usually lower the conductivity, and greatly if their masses differ widely.", "The conductivity is a mean over directions, for the perfect lattice as it is at 0 K, whether or not that survives to this temperature.", "The force constants were fitted to the forces in 70 randomly displaced supercells, with Born charges found by perturbation theory with r²SCAN.", "The strongest bonds set the cubic forces' share, which says little of a loosely held atom.", "The carriers' medians are weighted by the heat that each mode carries, and that of the free path needn't be the product of the other two. These medians follow whichever modes still carry the heat, so more scattering can raise them.", "The carriers' speed along a direction is only its part that way, and the figures that name no direction are of the mean.", "Branches are counted from the lowest at each wavevector.", "The phonons' mesh has 198 wavevectors, and a listed mode's share of the heat is that of all its equivalent wavevectors together. The modes nearest Γ also stand for the longer waves that the mesh misses, so their shares, and those of the lowest frequencies, depend on the mesh. The four-phonon rates are sampled at random, so the lifetime and share of a mode that is scattered mostly that way can be far off.", "Tunnelling between branches is in the conductivity, and is left out of the shares of the heat and of the medians.", "An element's sites are numbered in the order in which the structure lists them.", "Wavevectors q are in the reciprocal axes of the conventional cell.", "The remaining notes are on the crystal's structure and ground state.", "In a wide-gap oxide of Ti, V, Nb, Ta, Mo or W, the gap in r²SCAN is typically 0 to 15% below the measured edge of absorption, by our tests."], "caution": "Some of these results are doubtful; see the notes after them.", "values": {"conductivity_W_per_m_K": 1.8, "conductivity_by_axis_W_per_m_K": {"a": 0.97, "b": 2.6, "c": 1.7}, "principal_conductivities_W_per_m_K": [0.9, 1.7, 2.6], "isotopically_pure_conductivity_W_per_m_K": 1.8, "conductivity_in_100_nm_grains_W_per_m_K": 1.7, "conductivity_by_axis_within_one_100_nm_grain_W_per_m_K": {"a": 0.91, "b": 2.6, "c": 1.7}, "frequency_below_which_heat_is_carried_in_100_nm_grains_cm-1": {"50%": 115, "90%": 586}, "percent_of_heat_by_the_lowest_three_branches_in_100_nm_grains": 37, "lattice_thermal_diffusivity_mm2_per_s": 0.61, "isochoric_heat_capacity_MJ_per_m3_K": 2.88, "heat_carriers": {"median_free_path_nm": 1.5, "median_speed_km_per_s": 2.7, "median_lifetime_ps": 0.83, "percent_of_heat_capacity_that_carries_half_the_heat": 2.7}, "heat_carriers_along_the_best_direction": {"median_speed_km_per_s": 2.2, "median_lifetime_ps": 0.48, "percent_of_heat_capacity_that_carries_half_the_heat": 3.8}, "heat_carriers_along_the_worst_direction": {"median_speed_km_per_s": 2.4, "median_lifetime_ps": 4.2, "percent_of_heat_capacity_that_carries_half_the_heat": 0.09}, "frequency_below_which_heat_is_carried_cm-1": {"50%": 99, "90%": 563}, "percent_of_heat_by_frequency_cm-1": {"0 to 100": 50, "100 to 200": 15, "200 to 300": 6, "300 to 400": 13, "400 to 500": 4, "500 to 600": 3, "600 to 700": 4, "700 to 800": 3, "over 800": 3}, "percent_of_heat_by_branch": {"1": 16, "2": 13, "3": 13, "4": 3, "5": 3, "6": 4, "7 to 90": 49}, "modes_that_carry_the_most_heat": [{"branch": 3, "at": "q = (1/3, 0, 0)", "equivalent_wavevectors": 2, "frequency_cm-1": 31, "speed_km_per_s": 4.8, "lifetime_ps": 11, "percent_of_heat": 3.7}, {"branch": 1, "at": "q = (0, 0, 1/3)", "equivalent_wavevectors": 2, "frequency_cm-1": 31, "speed_km_per_s": 3.9, "lifetime_ps": 8.0, "percent_of_heat": 3.2}, {"branch": 3, "at": "q = (0, 1/11, 0)", "equivalent_wavevectors": 2, "frequency_cm-1": 62, "speed_km_per_s": 6.9, "lifetime_ps": 2.7, "percent_of_heat": 2.8}, {"branch": 2, "at": "q = (1/3, 1/11, 0)", "equivalent_wavevectors": 4, "frequency_cm-1": 37, "speed_km_per_s": 3.6, "lifetime_ps": 5.5, "percent_of_heat": 2.6}, {"branch": 2, "at": "q = (0, 1/11, 0)", "equivalent_wavevectors": 2, "frequency_cm-1": 33, "speed_km_per_s": 3.9, "lifetime_ps": 7.3, "percent_of_heat": 2.5}, {"branch": 1, "at": "q = (1/3, 0, 0)", "equivalent_wavevectors": 2, "frequency_cm-1": 14, "speed_km_per_s": 3.0, "lifetime_ps": 14, "percent_of_heat": 1.9}, {"branch": 2, "at": "q = (0, 0, 1/3)", "equivalent_wavevectors": 2, "frequency_cm-1": 39, "speed_km_per_s": 3.8, "lifetime_ps": 4.5, "percent_of_heat": 1.7}, {"branch": 1, "at": "q = (1/3, 1/11, 0)", "equivalent_wavevectors": 4, "frequency_cm-1": 31, "speed_km_per_s": 2.9, "lifetime_ps": 4.4, "percent_of_heat": 1.3}], "heat_capacity_weighted_anharmonic_linewidth_percent_of_frequency": 6.4, "cubic_forces_at_classical_thermal_displacements_percent_of_harmonic": 21, "four_phonon_percent_of_heat_carrying_phonons_scattering": 18, "tunnelling_percent_of_conductivity": 48}, "structure": {"cell": {"a": 18.35, "b": 3.772, "c": 12.035, "beta": 106.77}, "sites": [["K", "4i", 0.0227, 0, 0.329], ["K", "4i", 0.0834, 0, 0.0826], ["Ti", "4i", 0.2537, 0, 0.834], ["Ti", "4i", 0.2971, 0, 0.6042], ["Ti", "4i", 0.3395, 0, 0.3767], ["Ti", "4i", 0.3788, 0, 0.1389], ["O", "4i", 0.1499, 0, 0.8562], ["O", "4i", 0.1913, 0, 0.6407], ["O", "4i", 0.23, 0, 0.4215], ["O", "4i", 0.2681, 0, 0.2007], ["O", "4i", 0.3175, 0, 0.9734], ["O", "4i", 0.3384, 0, 0.7579], ["O", "4i", 0.3783, 0, 0.5395], ["O", "4i", 0.417, 0, 0.318], ["O", "4i", 0.4678, 0, 0.12]], "relaxed_in": "r²SCAN", "starting_structure": "a calculated one from the Materials Project"}, "ground_state": {"method": "r²SCAN", "program": "dft", "energy_above_hull_meV_per_atom": 0, "magnetic_order": "none"}, "notes_on_the_results": {"notes": ["The direction of the lowest principal value lies 1° from the normal to b and c.", "The conductivity would be 13% higher without four-phonon scattering, and 1% lower in the relaxation-time approximation.", "Our own correction for the longest sound waves, which phono3py's mesh samples poorly, gives 6% of the conductivity.", "The grains' walls are taken to scatter every phonon. The conductivity in grains includes 0.85 W/(m K) of tunnelling, which was calculated again with the walls' scattering added to the modes' widths. The values by axis within one grain include tunnelling.", "Tunnelling isn't calculated again for the mean values without four-phonon scattering and with one isotope of each element, but is held at 0.85 W/(m K).", "By the fitted force constants, the lowest optical mode at Γ is 73 cm⁻¹, moving the atoms mostly along c, with 84% of its kinetic energy on K (79% on K1); and the lowest mode of the waves that double the cell, at the zone-boundary point q = (1, 0, 0), is 31 cm⁻¹, moving the atoms mostly along c, with 55% of its kinetic energy on Ti (15% on Ti2 and 14% on Ti1) and 39% on O. Under 40 cm⁻¹ the fit can be off by tens of cm⁻¹, and can hide a weak instability. A mode can be low because its atoms are heavy, so these shares needn't show which atom is held most loosely.", "At 600 K its phonons are strongly damped. Heat then also shifts their frequencies, which is left out, and can change the value by a third or more.", "A separate calculation of its harmonic spectrum, by frozen waves, found no imaginary mode at its own wavevectors."]}, "run_times": {"this_property": ["Drawing of randomly displaced supercells: 3 s on 4 vCPUs (AMD EPYC).", "r²SCAN single point, 74 runs: from 7 s (90 atoms, 4 k-points) to 32 s (150 atoms, 4 k-points) on 16 vCPUs (AMD EPYC), summing to 20 min.", "r²SCAN DFPT permittivity and Born charges with their ground state (30 atoms, 36 k-points, further k-points of its own for the field's response): 24 s on 16 vCPUs (AMD EPYC).", "phono3py and FourPhonon, phonon Boltzmann transport with three-phonon scattering and randomly sampled four-phonon processes, after a fit of force constants to given forces (30 atoms, 198 three-phonon q-points): 16 min on 16 vCPUs (AMD EPYC).", "Together these used 9.8 vCPU-hours."]}}